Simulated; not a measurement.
{"formula": "V3(PO4)2", "space_group": "P2_1/c", "property": "refractive index and optical absorption", "method": {"name": "r²SCAN+U by independent particles, moved to HSE06's gap, without excitons, local fields, phonons or spin–orbit coupling", "program": "dft", "known_error": "We have no test on magnets, and in our tests on 54 other crystals with direct gaps over 1.2 eV, it missed the refractive index measured below the gap by 3% on average."}, "notes": ["In a magnet one shift for all transitions is crude, and those within an ion's own shell, which colour many such crystals, are missing. Its magnetic order, with its orbitals, has less symmetry than the given structure, and so adds to any difference between polarisations. Domains, or warmth, would average that part out.", "The onsets share the error of HSE06's gap. In our tests on seven magnetic oxides of Ti or V, HSE06's gap was 0.9 to 2.2 eV wider than the measured one.", "The remaining notes are on the crystal's structure and ground state.", "In our tests on oxides, the gap in r²SCAN with a U missed measured ones by 0.5 eV on average, and was about as often too wide as too narrow.", "r²SCAN+U can choose the wrong magnetic order, or give one to a crystal that really has none."], "structure": {"cell": {"a": 5.327, "b": 8.265, "c": 9.184, "beta": 124.16}, "sites": [["V", "2a", 0, 0, 0], ["V", "4e", 0.0019, 0.1433, 0.6118], ["P", "4e", 0.348, 0.6994, 0.3092], ["O", "4e", 0.2018, 0.5831, 0.1515], ["O", "4e", 0.2069, 0.629, 0.7484], ["O", "4e", 0.2652, 0.6469, 0.4389], ["O", "4e", 0.3085, 0.2036, 0.1012]], "relaxed_in": "r²SCAN+U (U = 1 eV on V)", "starting_structure": "a calculated one from the Materials Project"}, "values": {"refractive_index_at_long_wavelengths": 1.71, "electronic_permittivity": 2.93, "refractive_index_at_589_nm": 1.74, "refractive_index_at_589_nm_by_polarisation": {"at 59° from c": 1.71, "at 24° from a": 1.75, "along b": 1.75}, "birefringence_at_long_wavelengths": 0.032, "birefringence_at_589_nm": 0.033, "abbe_number": 37, "onset_of_direct_absorption_at_1_per_μm_eV": 3.58, "onset_above_band_gap_eV": 0.29, "onset_of_direct_absorption_at_10_per_μm_eV": 5.6, "direct_absorption_at_589_nm_per_μm": 0, "efficiency_of_an_ideal_solar_cell_0.5_μm_thick_by_direct_absorption_percent": 1.0}, "ground_state": {"method": "r²SCAN+U", "program": "dft", "energy_above_hull_meV_per_atom": 81, "magnetic_order": "antiferromagnetic"}, "notes_on_the_results": {"notes": ["Every transition is moved up by 1.01 eV, which makes the least direct gap 3.32 eV, as in HSE06. The band gap in HSE06 is 3.29 eV, and without phonons nothing is absorbed between the two.", "The transition across r²SCAN+U's least direct gap is forbidden or nearly so: its Kane energy 2|p|²/m is under 0.01 eV. No transition at that point up to 3.0 eV higher has a mean Kane energy of 1 eV.", "Some polarisation reaches 1 per μm at 3.48 eV, and at 3.67 eV all of them do, a spread of 0.18 eV. The first polarisation lies nearly perpendicular to the bc plane and the last at 7° from c, 87° apart. In between, the strongest absorption falls back to 1.8 per μm, at 3.60 eV.", "Up to 10 eV, the mean ε₂, smoothed by 0.1 eV, has peaks of 0.36 at 4.0 eV and 0.86 at 5.7 eV.", "The remaining notes are on the crystal's structure and ground state.", "Another structure of this formula, one from the Materials Project in space group P2_1/c too but with its atoms arranged differently, lies 57 meV per atom below the crystal."]}, "run_times": {"this_property": ["HSE06 single point with band energies (52 atoms, 16 k-points, bands at 2 k-points, spin-polarised): 2.4 min on 32 vCPUs (AMD EPYC).", "r²SCAN+U single point with independent-particle optics (52 atoms, 60 k-points, 401 bands, k·p interpolation between the k-points, spin-polarised): 5.9 min on 16 vCPUs (AMD EPYC).", "r²SCAN+U single point with independent-particle optics (52 atoms, 60 k-points, 1 k-point for the optics, 132 empty bands, spin-polarised): 4.9 min on 16 vCPUs (AMD EPYC).", "Together these used 4.1 vCPU-hours."]}}